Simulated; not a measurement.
{"formula": "Ra3Re2O9", "space_group": "R-3m", "property": "band gap", "method": {"name": "HSE06, without phonons or spin–orbit coupling", "program": "The DFT code, with its own PAW data", "known_error": "In our one test on a magnet of a 4d or 5d metal HSE06's gap was about 2 eV wider than the measured one, and in 44 magnetic insulators of 3d metals it missed by 0.7 eV on average."}, "notes": ["HSE06 with spin–orbit coupling isn't set up here for magnets.", "Spin–orbit coupling, which is left out, may change this gap.", "An atomic sphere holds only a third to three quarters of a 4d or 5d ion's spin.", "The remaining notes are on the crystal's structure and ground state.", "Nearly all the compounds of Ra from which the hull is built are copies of like elements' compounds, so a missing competing phase is likelier than usual.", "Without a U, r²SCAN can turn an insulating oxide or halide with moments into a metal.", "The magnetic orders were compared without spin–orbit coupling, which is strong on Re, and can change which is lowest.", "r²SCAN can give a metal moments that are too large, or that the real one lacks, and can choose the wrong order."], "caution": "Some of these results are doubtful; see the notes after them.", "structure": {"cell": {"a": 5.819, "c": 21.243}, "sites": [["Ra", "3a", 0, 0, 0], ["Ra", "6c", 0, 0, 0.2119], ["Re", "6c", 0, 0, 0.3904], ["O", "9e", 0.5, 0, 0], ["O", "18h", 0.1545, 0.8455, 0.5645]], "relaxed_in": "r²SCAN", "starting_structure": "a guess, made by putting other elements into another crystal's structure, with its cell estimated from like compounds, by learned potentials and a fit to DFT's volumes"}, "values": {"band_gap_eV": 0.39, "gap_type": null, "least_direct_gap_eV": null, "band_gap_with_spin_orbit_eV": null, "sizes_of_the_largest_moments_within_atomic_spheres_μB": {"Re": 0.48, "O": 0.11}}, "ground_state": {"method": "r²SCAN", "program": "dft", "energy_above_hull_meV_per_atom": 0, "band_gap_eV": 0.0, "band_gap_with_spin_orbit_eV": 0.0, "magnetic_order": "ferromagnetic", "kind_of_order_is_decided_in_this_method": false}, "notes_on_the_results": {"notes": ["By itself the majority spin has a gap of 0.39 eV, and the minority spin one of 3.52.", "The band edges were sought over the whole zone, but the least direct gap wasn't.", "HSE06's state is the lowest that the DFT code found in a search among other orbitals, spin states and valences, in the ground state's cell and magnetic order.", "It lies 6.8 meV per atom below the state that HSE06 reaches without a search, which over the whole zone has no gap, or one under 0.05 eV.", "Its electrons have less symmetry than the structure, which wasn't relaxed in that state.", "A distortion would probably widen the gap.", "The search can miss a lower state, and doesn't try orders of the charges or orbitals that need a larger cell.", "The gap is from a k-mesh of 108 points, and changes by under 1% on one of 256.", "HSE06 can hold up moments and open a false gap in a compound of a 4d or 5d metal that is really a metal, as many ruthenates and molybdates are.", "The remaining notes are on the crystal's structure and ground state.", "The magnetic order is undecided, since the lowest states are too close to rank with confidence.", "The Re ions lie on a symmetry axis and, by a rough count from the net moment, may have their d level partly filled, and no run started from a Jahn–Teller distortion that alternates from ion to ion. So r²SCAN could have missed a gap that needs such a distortion, or an order of the orbitals or charges.", "Spin–orbit coupling takes the ground state's density of states at the Fermi level from 0.22 to 0.27 per eV per atom."]}, "run_times": {"this_property": ["HSE06 single point (14 atoms, 108 k-points, spin-polarised): 86 s on 16 vCPUs (Intel Xeon).", "HSE06 search for a lower state of the electrons (14 atoms, 108 k-points, spin-polarised): 27 min on 16 vCPUs (Intel Xeon).", "HSE06 single point with a search for the band edges (14 atoms, 108 k-points, spin-polarised): 1.7 min on 16 vCPUs (Intel Xeon).", "HSE06 single point with a search for the band edges, on a denser k-mesh (14 atoms, 256 k-points, spin-polarised): 3.8 min on 16 vCPUs (Intel Xeon).", "HSE06 single point, repeated for the band edges of the state without a search (14 atoms, 108 k-points, spin-polarised): 3.9 min on 16 vCPUs (Intel Xeon).", "HSE06 single point for the band edges of the state without a search (14 atoms, 108 k-points, spin-polarised): 3.3 min on 16 vCPUs (Intel Xeon).", "Together these used 11 vCPU-hours."]}}